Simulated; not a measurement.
{"formula": "Na4Au2BiP", "space_group": "Amm2", "property": "spin–orbit splittings at the band edges", "method": {"name": "r²SCAN with spin–orbit coupling", "program": "dft", "known_error": "In our tests on 11 semiconductors with no atom heavier than tellurium, r²SCAN's split-off energies were typically 5% under the measured ones (in Carrier and Wei, arXiv:cond-mat/0403409), while its gaps are usually too narrow, and its spin splittings have had only one test against measurement (Sakano et al., arXiv:1205.3005)."}, "notes": ["The bands, and so the gap, were made self-consistent with spin–orbit coupling, with no atom moved.", "Coordinates of k are in the reciprocal axes of the conventional cell.", "The remaining notes are on the crystal's structure and ground state.", "The ground state's two gaps alone don't show whether spin–orbit coupling has inverted the bands.", "Without spin–orbit coupling, the gap in r²SCAN of a compound of Pb, Bi or Po can be far wider than the real one, as it is in PbTe and Bi₂Te₃.", "With spin–orbit coupling a gap in r²SCAN is usually too narrow, unless the bands are inverted, so it needn't be nearer the real one than the gap without."], "caution": "Some of these results are doubtful; see the notes after them.", "values": {"r²SCAN_gap_without_the_coupling_eV": 0.56, "r²SCAN_gap_with_the_coupling_eV": 0.32, "valence_top_at": "zone-boundary point k = (0, 1, 0)", "conduction_bottom_at": "near k = (0, 0.04, 0.01)", "valence_spin_splitting_meV": 0, "valence_spin_splitting_coefficient_α_eV_Å": 0.14, "conduction_spin_splitting_meV": 27, "conduction_spin_splitting_coefficient_α_eV_Å": 0.47}, "structure": {"cell": {"a": 5.776, "b": 9.06, "c": 7.382}, "sites": [["Na", "4d", 0, 0.1745, 0], ["Na", "4e", 0.5, 0.1866, 0.3028], ["Au", "4c", 0.2499, 0, 0.6931], ["Bi", "2a", 0, 0, 0.371], ["P", "2b", 0.5, 0, 0.9512]], "relaxed_in": "r²SCAN", "starting_structure": "a calculated one from the Open Quantum Materials Database"}, "ground_state": {"method": "r²SCAN", "program": "dft", "energy_above_hull_meV_per_atom": 18, "magnetic_order": "none"}, "notes_on_the_results": {"notes": ["In so narrow a gap the coupling may have inverted the bands, which this calculation doesn't check.", "Without the coupling, neither edge is a threefold level that lies clear of the other bands, so no split-off energy is given.", "Spins at the valence edge: the band's two branches lie within 1 meV of each other. Near the zone-boundary point k = (0, 1, 0) they part by 2αk, with a linear coefficient α of 0.14 eV Å along [1 0 0], 0.09 along [0 1 0], and next to nothing at right angles to both. The spins circle round the point at right angles to k, in Rashba's pattern. Their component along any one axis makes up at most 71% of their squared length, with each direction of k weighted by its splitting squared. Rashba's pattern makes up 95% of the spins' squared length, with the same weights.", "Spins at the conduction edge: the band's two branches lie 27 meV apart. The edge lies 0.031 Å⁻¹ from Γ, where time reversal makes them meet, and 6.7 meV lower than the band there. Near Γ they part by 2αk, with a linear coefficient α of 0.47 eV Å across [0 0 1] and next to nothing along it. The spins circle round the point at right angles to k, in Rashba's pattern. Their component along any one axis makes up at most 57% of their squared length, with each direction of k weighted by its splitting squared. But the spin–orbit field that splits the branches keeps less to one axis than the spins do, since they follow it more fully along some axes than along others. The field's share, which is the largest α² over the sum of α² along α's three principal axes, is 53%, and counts as the overall share. Rashba's pattern makes up 99% of the spins' squared length, with the same weights."]}, "run_times": {"this_property": ["r²SCAN+SOC single point with band energies (8 atoms, 105 k-points, with a search for the band edges over many further k-points): 32 s on 16 vCPUs (Intel Xeon)."]}}